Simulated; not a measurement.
{"formula": "TaCo4Ir", "space_group": "F-43m", "property": "magnetic ground state among collinear orders", "method": {"name": "r²SCAN", "program": "dft", "known_error": "On metals of V to Ni other than oxides and halides in our tests, it told rightly whether a magnet has a net moment or is an antiferromagnet in 82 of 96, made strong magnets' net moments 14% too large on average, and gave moments to 13 of 22 that have no magnetic order. Its competing phases and elements may have used any of our builds. Put on one zero, their energies agreed within 0.13 meV per atom in nine of ten, but about one magnetic run in fifty ended in another state."}, "notes": ["The moments are spins alone, and a site's is that within a sphere whose radius is about 0.4 of its atom's shortest bond.", "The values with spin–orbit coupling rest on a further run, with no atom moved and the spins started along c. All the others leave it out.", "Moments that are too large can reverse the polarisation's sign, as they do in iron.", "r²SCAN puts the magnetic metals Cr, Fe and Co too low in energy beside many of their compounds, so one that has been made can seem unstable, most of all where that element is among its competing phases.", "In our tests r²SCAN made most magnetic metals' net moments too large, a few by over half. A weak moment can be several times too large, and even a large one may not be real."], "caution": "Some of these results are doubtful; see the notes after them.", "structure": {"cell": {"a": 6.662}, "sites": [["Ta", "4a", 0, 0, 0], ["Co", "16e", 0.6248, 0.6248, 0.6248], ["Ir", "4c", 0.25, 0.25, 0.25]], "relaxed_in": "r²SCAN", "starting_structure": "a calculated one from the Alexandria database"}, "values": {"magnetic_order": "ferromagnetic", "kind_of_order_is_decided_in_this_method": true, "net_moment_μB_per_formula_unit": 7.49, "magnetisation_T": 1.18, "site_moments_μB": {"Ta": -0.28, "Co": 1.94, "Ir": 0.53}, "spin_polarisation_at_fermi_level_percent": -53, "with_spin_orbit": {"sizes_of_spin_moments_μB": {"Ta": 0.29, "Co": 1.9, "Ir": 0.48}, "net_spin_moment_μB_per_formula_unit": 7.28}, "without_it_on_the_same_k_points": {"sizes_of_spin_moments_μB": {"Ta": 0.3, "Co": 1.91, "Ir": 0.5}, "net_spin_moment_μB_per_formula_unit": 7.32}, "list_of_orders": [{"order": "parallel spins", "energy_meV_per_magnetic_atom": 0}, {"order": "spins opposed in 1/4 of the Co–Co pairs at 2.36 Å and half at 4.08 Å", "energy_meV_per_magnetic_atom": 132}, {"order": "spins opposed in 1/3 of the Co–Co pairs at 2.36 Å and 2/3 at 4.08 Å", "energy_meV_per_magnetic_atom": 166}, {"order": "spins opposed in 2/3 of the Co–Co pairs at 2.36 Å and 1/3 at 4.08 Å (1.4 μB on Co)", "energy_meV_per_magnetic_atom": 257}]}, "ground_state": {"method": "r²SCAN", "program": "dft", "energy_above_hull_meV_per_atom": 16}, "notes_on_the_results": {"notes": ["By their coarse meshes of k-points, the list's energies can be several meV off.", "The polarisation is averaged over about 0.1 eV, and is negative since it favours the minority spin.", "The opposed moments on Ta are too small to count in the order's name, and over 0.5 μB they would make it ferrimagnetic.", "This is the lowest state found from nine collinear starts. The list's distances and energies, per Co, are from rougher runs with fewer k-points, on the structure relaxed from parallel spins. With the two compared states relaxed and with the full k-points, the best other state lies 108 meV per Co higher. The list leaves out further states, from +143 up."]}}